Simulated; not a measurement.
{"material": "amorphous Hf₀.₇La₀.₃O₁.₅₉N₀.₁₈ on 4H-SiC", "family": "amorphous insulators on GaN and silicon carbide", "design": {"channel": "4H-SiC", "host": "Hf", "guest": "La", "share": 0.3, "nitrogen": 0.1}, "what": "one periodic stack of amorphous Hf₀.₇La₀.₃O₁.₅₉N₀.₁₈ and 4H-SiC(0001), with two interfaces", "formula": "Hf23La10C120H24N6O64Si120", "method": "Quenched from the melt with the learned potential PET-MAD, and partly relaxed in r²SCAN with the channel's inner planes held. The barriers use this stack's line-up, HSE06 edges for the channel, and dielectric-dependent PBE0 edges for the vibrating glass. The channel is two mirrored halves, whose backs are capped with hydrogen and face each other across a gap.", "check_against_measurements": {"summary": "Barriers for holes were compared with 18 photoemission values from three groups, mostly of simple oxides on GaN. A change of insulator within one group's values was 0.63 eV off, against 1.03 eV for predicting no change, but among the metal oxides alone it was hardly better than predicting no change. Barriers for electrons failed the same check (1.6 eV off, no better than no change), and oxynitrides, the interface's own dipole and the other properties are unchecked.", "properties": {"barrier for holes": {"bar": "missed, with an error in a change of 0.63 eV, where 0.5 was allowed and predicting no change gives 1.03", "least_change_taken_as_resolved": "0.65 eV"}}, "failed": {"barrier for electrons": "an error in a change of 1.63 eV, against a bar of 0.50 and 1.60 for predicting no change"}}, "known_limit": "Against 12 measured cases on GaN and SiC, ten of this method's conduction edges were within about 0.8 eV, as often high as low. MgO's was about 3 eV too low, and that of an oxide of Al and Ti 1.5 eV too high. So a change in the barrier for electrons between insulators was no better than predicting none.", "caveats": ["By our own rule, a cell is partly crystallised if its cations' strongest Bragg peak is over half a perfect crystal's. Glassy ones have 0.15 to 0.4 of it, and some lie between.", "The hybrid's gaps of these glasses can miss those of real films by about 2 eV either way. Silica's is 9.9 eV against a measured 8.9 (Afanas'ev and Stesmans, 2000), and MgO's barriers on GaN are 2.3 eV for holes and 0.1 for electrons, against a measured 1.2 and 2.8 (Supardan and colleagues, 2019)."], "against_photoemission": "This very pair wasn't compared. In the check's HfO₂ on 4H-SiC, the insulator's conduction edge over the channel's valence edge is 0.23 eV above one group's measured value, and the barrier for holes is 0.57 eV above one group's measured value. Nitrogen moves the valence edge, and this design may miss by another amount.", "quench_ps": 13.8, "partly_crystallised": false, "strongest_bragg_peak_of_the_cations": 0.295, "barriers_ev": {"electrons": 0.32, "holes": 1.637}, "r2scan_gap_at_one_k_point_ev": 2.764, "largest_force_left_ev_angstrom": 0.067, "structure_from_learned_potential": {"lattice_angstrom": [[9.228, 5.328, 0.0], [-9.228, 5.328, 0.0], [0.0, 0.0, 44.312]], "sites_fractional": [["Si", 0.0031, 0.5053, 0.6206], ["Si", 0.169, 0.8374, 0.6201], ["Si", 0.0045, 0.0053, 0.6183], ["Si", 0.1667, 0.3354, 0.6169], ["Si", 0.3347, 0.6719, 0.6181], ["Si", 0.3367, 0.1722, 0.618], ["Si", 0.505, 0.5064, 0.6173], ["Si", 0.6711, 0.8391, 0.6192], ["Si", 0.5025, 0.0058, 0.6186], ["Si", 0.6687, 0.338, 0.6196], ["Si", 0.8353, 0.6694, 0.6185], ["Si", 0.835, 0.1733, 0.6186], ["C", 0.1682, 0.6711, 0.6051], ["C", 0.3343, 0.0027, 0.6049], ["C", 0.1691, 0.1701, 0.6036], ["C", 0.3357, 0.5047, 0.6043], ["C", 0.5025, 0.8373, 0.6049], ["C", 0.5031, 0.3386, 0.6044], ["C", 0.6702, 0.6722, 0.604], ["C", 0.8367, 0.0056, 0.6047], ["C", 0.6682, 0.1711, 0.6045], ["C", 0.8366, 0.5033, 0.6051], ["C", 0.003, 0.8369, 0.6052], ["C", 0.0012, 0.3387, 0.6047], ["Si", 0.1666, 0.6675, 0.562], ["Si", 0.3332, 0.9999, 0.5619], ["Si", 0.1668, 0.1669, 0.5613], ["Si", 0.3339, 0.501, 0.5615], ["Si", 0.5004, 0.8339, 0.5619], ["Si", 0.5007, 0.3343, 0.5617], ["Si", 0.6673, 0.6677, 0.5616], ["Si", 0.8337, 0.0009, 0.5619], ["Si", 0.6669, 0.1674, 0.5618], ["Si", 0.8341, 0.5003, 0.5622], ["Si", 0.0006, 0.8338, 0.562], ["Si", 0.9996, 0.3344, 0.5618], ["C", 0.1667, 0.5, 0.5475], ["C", 0.3333, 0.8333, 0.5475], ["C", 0.1667, 1.0, 0.5475], ["C", 0.3333, 0.3333, 0.5475], ["C", 0.5, 0.6667, 0.5475], ["C", 0.5, 0.1667, 0.5475], ["C", 0.6667, 0.5, 0.5475], ["C", 0.8333, 0.8333, 0.5475], ["C", 0.6667, 1.0, 0.5475], ["C", 0.8333, 0.3333, 0.5475], ["C", 0.0, 0.6667, 0.5475], ["C", 0.0, 0.1667, 0.5475], ["Si", 0.1667, 0.5, 0.5048], ["Si", 0.3333, 0.8333, 0.5048], ["Si", 0.1667, 1.0, 0.5048], ["Si", 0.3333, 0.3333, 0.5048], ["Si", 0.5, 0.6667, 0.5048], ["Si", 0.5, 0.1667, 0.5048], ["Si", 0.6667, 0.5, 0.5048], ["Si", 0.8333, 0.8333, 0.5048], ["Si", 0.6667, 1.0, 0.5048], ["Si", 0.8333, 0.3333, 0.5048], ["Si", 0.0, 0.6667, 0.5048], ["Si", 0.0, 0.1667, 0.5048], ["C", 0.1667, 0.6667, 0.4906], ["C", 0.3333, 0.0, 0.4906], ["C", 0.1667, 0.1667, 0.4906], ["C", 0.3333, 0.5, 0.4906], ["C", 0.5, 0.8333, 0.4906], ["C", 0.5, 0.3333, 0.4906], ["C", 0.6667, 0.6667, 0.4906], ["C", 0.8333, 0.0, 0.4906], ["C", 0.6667, 0.1667, 0.4906], ["C", 0.8333, 0.5, 0.4906], ["C", 0.0, 0.8333, 0.4906], ["C", 0.0, 0.3333, 0.4906], ["Si", 0.1667, 0.6667, 0.448], ["Si", 0.3333, 0.0, 0.448], ["Si", 0.1667, 0.1667, 0.448], ["Si", 0.3333, 0.5, 0.448], ["Si", 0.5, 0.8333, 0.448], ["Si", 0.5, 0.3333, 0.448], ["Si", 0.6667, 0.6667, 0.448], ["Si", 0.8333, 0.0, 0.448], ["Si", 0.6667, 0.1667, 0.448], ["Si", 0.8333, 0.5, 0.448], ["Si", 0.0, 0.8333, 0.448], ["Si", 0.0, 0.3333, 0.448], ["C", 1.0, 0.5, 0.4339], ["C", 0.1667, 0.8333, 0.4339], ["C", 0.0, 0.0, 0.4339], ["C", 0.1667, 0.3333, 0.4339], ["C", 0.3333, 0.6667, 0.4339], ["C", 0.3333, 0.1667, 0.4339], ["C", 0.5, 0.5, 0.4339], ["C", 0.6667, 0.8333, 0.4339], ["C", 0.5, 1.0, 0.4339], ["C", 0.6667, 0.3333, 0.4339], ["C", 0.8333, 0.6667, 0.4339], ["C", 0.8333, 0.1667, 0.4339], ["Si", 1.0, 0.5, 0.3912], ["Si", 0.1667, 0.8333, 0.3912], ["Si", 0.0, 0.0, 0.3912], ["Si", 0.1667, 0.3333, 0.3912], ["Si", 0.3333, 0.6667, 0.3912], ["Si", 0.3333, 0.1667, 0.3912], ["Si", 0.5, 0.5, 0.3912], ["Si", 0.6667, 0.8333, 0.3912], ["Si", 0.5, 1.0, 0.3912], ["Si", 0.6667, 0.3333, 0.3912], ["Si", 0.8333, 0.6667, 0.3912], ["Si", 0.8333, 0.1667, 0.3912], ["C", 0.1667, 0.6667, 0.3769], ["C", 0.3333, 0.0, 0.3769], ["C", 0.1667, 0.1667, 0.3769], ["C", 0.3333, 0.5, 0.3769], ["C", 0.5, 0.8333, 0.3769], ["C", 0.5, 0.3333, 0.3769], ["C", 0.6667, 0.6667, 0.3769], ["C", 0.8333, 0.0, 0.3769], ["C", 0.6667, 0.1667, 0.3769], ["C", 0.8333, 0.5, 0.3769], ["C", 0.0, 0.8333, 0.3769], ["C", 0.0, 0.3333, 0.3769], ["H", 0.1667, 0.6667, 0.3528], ["H", 0.3333, 0.0, 0.3528], ["H", 0.1667, 0.1667, 0.3528], ["H", 0.3333, 0.5, 0.3528], ["H", 0.5, 0.8333, 0.3528], ["H", 0.5, 0.3333, 0.3528], ["H", 0.6667, 0.6667, 0.3528], ["H", 0.8333, 0.0, 0.3528], ["H", 0.6667, 0.1667, 0.3528], ["H", 0.8333, 0.5, 0.3528], ["H", 0.0, 0.8333, 0.3528], ["H", 0.0, 0.3333, 0.3528], ["Si", 0.995, 0.4983, 0.9999], ["Si", 0.163, 0.8321, 0.9998], ["Si", 0.9993, 0.0026, 0.9993], ["Si", 0.1665, 0.3288, 0.9985], ["Si", 0.3319, 0.6713, 0.9991], ["Si", 0.3316, 0.1636, 0.9998], ["Si", 0.4984, 0.5042, 0.999], ["Si", 0.668, 0.8369, 0.0002], ["Si", 0.5066, 0.0055, 0.0004], ["Si", 0.6633, 0.3366, 0.0017], ["Si", 0.8293, 0.6668, 0.9992], ["Si", 0.8335, 0.1717, 0.0015], ["C", 0.1627, 0.6659, 0.0138], ["C", 0.3334, 0.998, 0.0136], ["C", 0.1656, 0.1647, 0.0141], ["C", 0.3303, 0.5008, 0.0127], ["C", 0.5013, 0.8352, 0.0139], ["C", 0.4953, 0.3349, 0.0136], ["C", 0.6656, 0.6689, 0.0139], ["C", 0.8338, 0.0034, 0.0138], ["C", 0.6685, 0.1719, 0.0154], ["C", 0.8319, 0.5029, 0.0145], ["C", 0.9972, 0.8347, 0.0131], ["C", 0.0024, 0.3353, 0.0136], ["Si", 0.1659, 0.6665, 0.0566], ["Si", 0.3332, 0.9994, 0.0566], ["Si", 0.1665, 0.1663, 0.0567], ["Si", 0.3326, 0.4999, 0.0561], ["Si", 0.5001, 0.8333, 0.0567], ["Si", 0.4987, 0.3337, 0.0566], ["Si", 0.6664, 0.6669, 0.0567], ["Si", 0.8335, 0.0005, 0.0569], ["Si", 0.667, 0.1675, 0.0574], ["Si", 0.8334, 0.501, 0.057], ["Si", 0.9995, 0.8336, 0.0564], ["Si", 0.0009, 0.334, 0.0567], ["C", 0.1667, 0.5, 0.0709], ["C", 0.3333, 0.8333, 0.0709], ["C", 0.1667, 1.0, 0.0709], ["C", 0.3333, 0.3333, 0.0709], ["C", 0.5, 0.6667, 0.0709], ["C", 0.5, 0.1667, 0.0709], ["C", 0.6667, 0.5, 0.0709], ["C", 0.8333, 0.8333, 0.0709], ["C", 0.6667, 1.0, 0.0709], ["C", 0.8333, 0.3333, 0.0709], ["C", 0.0, 0.6667, 0.0709], ["C", 0.0, 0.1667, 0.0709], ["Si", 0.1667, 0.5, 0.1136], ["Si", 0.3333, 0.8333, 0.1136], ["Si", 0.1667, 1.0, 0.1136], ["Si", 0.3333, 0.3333, 0.1136], ["Si", 0.5, 0.6667, 0.1136], ["Si", 0.5, 0.1667, 0.1136], ["Si", 0.6667, 0.5, 0.1136], ["Si", 0.8333, 0.8333, 0.1136], ["Si", 0.6667, 1.0, 0.1136], ["Si", 0.8333, 0.3333, 0.1136], ["Si", 0.0, 0.6667, 0.1136], ["Si", 0.0, 0.1667, 0.1136], ["C", 0.1667, 0.6667, 0.1279], ["C", 0.3333, 0.0, 0.1279], ["C", 0.1667, 0.1667, 0.1279], ["C", 0.3333, 0.5, 0.1279], ["C", 0.5, 0.8333, 0.1279], ["C", 0.5, 0.3333, 0.1279], ["C", 0.6667, 0.6667, 0.1279], ["C", 0.8333, 0.0, 0.1279], ["C", 0.6667, 0.1667, 0.1279], ["C", 0.8333, 0.5, 0.1279], ["C", 0.0, 0.8333, 0.1279], ["C", 0.0, 0.3333, 0.1279], ["Si", 0.1667, 0.6667, 0.1705], ["Si", 0.3333, 0.0, 0.1705], ["Si", 0.1667, 0.1667, 0.1705], ["Si", 0.3333, 0.5, 0.1705], ["Si", 0.5, 0.8333, 0.1705], ["Si", 0.5, 0.3333, 0.1705], ["Si", 0.6667, 0.6667, 0.1705], ["Si", 0.8333, 0.0, 0.1705], ["Si", 0.6667, 0.1667, 0.1705], ["Si", 0.8333, 0.5, 0.1705], ["Si", 0.0, 0.8333, 0.1705], ["Si", 0.0, 0.3333, 0.1705], ["C", 1.0, 0.5, 0.1845], ["C", 0.1667, 0.8333, 0.1845], ["C", 0.0, 0.0, 0.1845], ["C", 0.1667, 0.3333, 0.1845], ["C", 0.3333, 0.6667, 0.1845], ["C", 0.3333, 0.1667, 0.1845], ["C", 0.5, 0.5, 0.1845], ["C", 0.6667, 0.8333, 0.1845], ["C", 0.5, 1.0, 0.1845], ["C", 0.6667, 0.3333, 0.1845], ["C", 0.8333, 0.6667, 0.1845], ["C", 0.8333, 0.1667, 0.1845], ["Si", 1.0, 0.5, 0.2273], ["Si", 0.1667, 0.8333, 0.2273], ["Si", 0.0, 0.0, 0.2273], ["Si", 0.1667, 0.3333, 0.2273], ["Si", 0.3333, 0.6667, 0.2273], ["Si", 0.3333, 0.1667, 0.2273], ["Si", 0.5, 0.5, 0.2273], ["Si", 0.6667, 0.8333, 0.2273], ["Si", 0.5, 1.0, 0.2273], ["Si", 0.6667, 0.3333, 0.2273], ["Si", 0.8333, 0.6667, 0.2273], ["Si", 0.8333, 0.1667, 0.2273], ["C", 0.1667, 0.6667, 0.2415], ["C", 0.3333, 0.0, 0.2415], ["C", 0.1667, 0.1667, 0.2415], ["C", 0.3333, 0.5, 0.2415], ["C", 0.5, 0.8333, 0.2415], ["C", 0.5, 0.3333, 0.2415], ["C", 0.6667, 0.6667, 0.2415], ["C", 0.8333, 0.0, 0.2415], ["C", 0.6667, 0.1667, 0.2415], ["C", 0.8333, 0.5, 0.2415], ["C", 0.0, 0.8333, 0.2415], ["C", 0.0, 0.3333, 0.2415], ["H", 0.1667, 0.6667, 0.2657], ["H", 0.3333, 0.0, 0.2657], ["H", 0.1667, 0.1667, 0.2657], ["H", 0.3333, 0.5, 0.2657], ["H", 0.5, 0.8333, 0.2657], ["H", 0.5, 0.3333, 0.2657], ["H", 0.6667, 0.6667, 0.2657], ["H", 0.8333, 0.0, 0.2657], ["H", 0.6667, 0.1667, 0.2657], ["H", 0.8333, 0.5, 0.2657], ["H", 0.0, 0.8333, 0.2657], ["H", 0.0, 0.3333, 0.2657], ["O", 0.827, 0.4009, 0.7505], ["O", 0.5927, 0.245, 0.9065], ["Hf", 0.6469, 0.672, 0.9324], ["O", 0.6503, 0.5386, 0.9012], ["Hf", 0.4994, 0.3461, 0.887], ["O", 0.3182, 0.145, 0.963], ["O", 0.1946, 0.5014, 0.7129], ["O", 0.0694, 0.4973, 0.82], ["O", 0.509, 0.5219, 0.6553], ["O", 0.6614, 0.3394, 0.9651], ["O", 0.0478, 0.9562, 0.8497], ["O", 0.2561, 0.1895, 0.7548], ["O", 0.9996, 0.1758, 0.834], ["O", 0.013, 0.015, 0.6557], ["O", 0.6666, 0.5162, 0.7175], ["La", 0.2053, 0.0641, 0.6922], ["Hf", 0.367, 0.6716, 0.742], ["O", 0.1661, 0.3068, 0.9615], ["O", 0.4755, 0.6662, 0.9108], ["La", 0.7274, 0.2758, 0.6982], ["O", 0.8263, 0.6678, 0.6554], ["La", 0.2432, 0.4964, 0.9256], ["Hf", 0.4785, 0.3593, 0.7389], ["O", 0.1027, 0.7213, 0.8527], ["N", 0.1557, 0.4315, 0.8727], ["O", 0.1043, 0.3249, 0.7819], ["O", 0.8227, 0.6654, 0.9617], ["O", 0.3309, 0.6706, 0.6565], ["O", 0.5049, 0.0058, 0.6556], ["Hf", 0.4934, 0.2879, 0.816], ["La", 0.4431, 0.9885, 0.7632], ["O", 0.8302, 0.8538, 0.7081], ["Hf", 0.1447, 0.6787, 0.6883], ["Hf", 0.9946, 0.6641, 0.9333], ["Hf", 0.1297, 0.7045, 0.8059], ["O", 0.3822, 0.5954, 0.8269], ["O", 0.5745, 0.455, 0.8449], ["O", 0.7522, 0.1334, 0.9081], ["O", 0.1485, 0.8209, 0.9623], ["O", 0.888, 0.469, 0.9077], ["O", 0.7722, 0.742, 0.7625], ["O", 0.4967, 0.1896, 0.7268], ["La", 0.8308, 0.6573, 0.8608], ["O", 0.414, 0.9222, 0.8744], ["O", 0.1595, 0.6677, 0.9097], ["Hf", 0.3259, 0.4867, 0.6786], ["O", 0.0295, 0.1558, 0.7126], ["N", 0.8041, 0.3432, 0.8505], ["O", 0.2335, 0.0121, 0.9034], ["Hf", 0.8932, 0.0095, 0.8631], ["O", 0.2494, 0.9327, 0.8117], ["Hf", 0.1989, 0.4017, 0.8295], ["La", 0.082, 0.0667, 0.7976], ["O", 0.3346, 0.1714, 0.6546], ["O", 0.9729, 0.4859, 0.9625], ["O", 0.8345, 0.1793, 0.9636], ["La", 0.5177, 0.7748, 0.8646], ["N", 0.3383, 0.8141, 0.7123], ["O", 0.1676, 0.834, 0.6581], ["O", 0.3814, 0.492, 0.7555], ["O", 0.669, 0.3381, 0.656], ["O", 0.708, 0.0221, 0.8511], ["Hf", 0.1697, 0.3156, 0.7408], ["O", 0.8383, 0.1786, 0.656], ["N", 0.5467, 0.8224, 0.7654], ["O", 0.3296, 0.6864, 0.9628], ["O", 0.5074, 0.5268, 0.962], ["O", 0.251, 0.72, 0.7714], ["O", 0.688, 0.8485, 0.9622], ["Hf", 0.7716, 0.3026, 0.9354], ["O", 0.0027, 0.1029, 0.9045], ["O", 0.8701, 0.0597, 0.7757], ["N", 0.693, 0.0226, 0.7113], ["Hf", 0.5193, 0.8738, 0.685], ["O", 0.332, 0.3377, 0.7056], ["La", 0.5827, 0.6437, 0.7966], ["Hf", 0.6498, 0.1584, 0.8686], ["O", 0.5753, 0.1655, 0.7989], ["O", 0.4464, 0.1689, 0.856], ["Hf", 0.2409, 0.9494, 0.8598], ["Hf", 0.1837, 0.1335, 0.9308], ["La", 0.3629, 0.8966, 0.9299], ["O", 0.0165, 0.5189, 0.6578], ["O", 0.5298, 0.0199, 0.9643], ["Hf", 0.8322, 0.0245, 0.9337], ["O", 0.7478, 0.8013, 0.8414], ["O", 0.9438, 0.6625, 0.7908], ["O", 0.3238, 0.3136, 0.9079], ["O", 0.7438, 0.8671, 0.9022], ["Hf", 0.8485, 0.5965, 0.7486], ["Hf", 0.8623, 0.0358, 0.6823], ["Hf", 0.7473, 0.9123, 0.7466], ["O", 0.0044, 0.6796, 0.7177], ["Hf", 0.6919, 0.6782, 0.6839], ["O", 0.9958, 0.0129, 0.9611], ["Hf", 0.0175, 0.4997, 0.8685], ["La", 0.852, 0.2689, 0.7982], ["N", 0.6797, 0.8465, 0.6583], ["O", 0.5002, 0.6722, 0.7041], ["O", 0.5788, 0.425, 0.7798], ["O", 0.1724, 0.3398, 0.6538], ["O", 0.2963, 0.2704, 0.8188], ["O", 0.9324, 0.7569, 0.9043]]}, "structure_after_r2scan": {"lattice_angstrom": [[9.228, 5.328, 0.0], [-9.228, 5.328, 0.0], [0.0, 0.0, 44.312]], "sites_fractional": [["Si", 0.0021, 0.501, 0.6202], ["Si", 0.168, 0.8334, 0.62], ["Si", 0.0037, 0.0011, 0.618], ["Si", 0.1654, 0.3309, 0.6168], ["Si", 0.3334, 0.6671, 0.6181], ["Si", 0.3354, 0.1679, 0.6181], ["Si", 0.5035, 0.5014, 0.6171], ["Si", 0.67, 0.834, 0.6194], ["Si", 0.5021, 0.0023, 0.619], ["Si", 0.6683, 0.3346, 0.6194], ["Si", 0.8345, 0.6654, 0.6182], ["Si", 0.8344, 0.1688, 0.6187], ["C", 0.1676, 0.6677, 0.605], ["C", 0.3341, 0.9994, 0.605], ["C", 0.1682, 0.1664, 0.6035], ["C", 0.3346, 0.5008, 0.6042], ["C", 0.5014, 0.8338, 0.6051], ["C", 0.502, 0.3344, 0.6043], ["C", 0.669, 0.6679, 0.6039], ["C", 0.8358, 0.0017, 0.6047], ["C", 0.6678, 0.1676, 0.6047], ["C", 0.836, 0.5, 0.6049], ["C", 0.0023, 0.8334, 0.605], ["C", 0.0001, 0.3347, 0.6046], ["Si", 0.1665, 0.667, 0.562], ["Si", 0.3332, 0.9994, 0.5621], ["Si", 0.1667, 0.1663, 0.5613], ["Si", 0.3337, 0.5004, 0.5615], ["Si", 0.5002, 0.8333, 0.562], ["Si", 0.5005, 0.3335, 0.5617], ["Si", 0.6671, 0.667, 0.5615], ["Si", 0.8336, 0.0002, 0.5619], ["Si", 0.6668, 0.1668, 0.562], ["Si", 0.8339, 0.4997, 0.5621], ["Si", 0.0007, 0.8332, 0.562], ["Si", 0.9994, 0.3336, 0.5618], ["C", 0.1667, 0.5, 0.5475], ["C", 0.3333, 0.8333, 0.5475], ["C", 0.1667, 1.0, 0.5475], ["C", 0.3333, 0.3333, 0.5475], ["C", 0.5, 0.6667, 0.5475], ["C", 0.5, 0.1667, 0.5475], ["C", 0.6667, 0.5, 0.5475], ["C", 0.8333, 0.8333, 0.5475], ["C", 0.6667, 1.0, 0.5475], ["C", 0.8333, 0.3333, 0.5475], ["C", 0.0, 0.6667, 0.5475], ["C", 0.0, 0.1667, 0.5475], ["Si", 0.1667, 0.5, 0.5048], ["Si", 0.3333, 0.8333, 0.5048], ["Si", 0.1667, 1.0, 0.5048], ["Si", 0.3333, 0.3333, 0.5048], ["Si", 0.5, 0.6667, 0.5048], ["Si", 0.5, 0.1667, 0.5048], ["Si", 0.6667, 0.5, 0.5048], ["Si", 0.8333, 0.8333, 0.5048], ["Si", 0.6667, 1.0, 0.5048], ["Si", 0.8333, 0.3333, 0.5048], ["Si", 0.0, 0.6667, 0.5048], ["Si", 0.0, 0.1667, 0.5048], ["C", 0.1667, 0.6667, 0.4906], ["C", 0.3333, 0.0, 0.4906], ["C", 0.1667, 0.1667, 0.4906], ["C", 0.3333, 0.5, 0.4906], ["C", 0.5, 0.8333, 0.4906], ["C", 0.5, 0.3333, 0.4906], ["C", 0.6667, 0.6667, 0.4906], ["C", 0.8333, 0.0, 0.4906], ["C", 0.6667, 0.1667, 0.4906], ["C", 0.8333, 0.5, 0.4906], ["C", 0.0, 0.8333, 0.4906], ["C", 0.0, 0.3333, 0.4906], ["Si", 0.1667, 0.6667, 0.448], ["Si", 0.3333, 0.0, 0.448], ["Si", 0.1667, 0.1667, 0.448], ["Si", 0.3333, 0.5, 0.448], ["Si", 0.5, 0.8333, 0.448], ["Si", 0.5, 0.3333, 0.448], ["Si", 0.6667, 0.6667, 0.448], ["Si", 0.8333, 0.0, 0.448], ["Si", 0.6667, 0.1667, 0.448], ["Si", 0.8333, 0.5, 0.448], ["Si", 0.0, 0.8333, 0.448], ["Si", 0.0, 0.3333, 0.448], ["C", 1.0, 0.5, 0.4339], ["C", 0.1667, 0.8333, 0.4339], ["C", 0.0, 0.0, 0.4339], ["C", 0.1667, 0.3333, 0.4339], ["C", 0.3333, 0.6667, 0.4339], ["C", 0.3333, 0.1667, 0.4339], ["C", 0.5, 0.5, 0.4339], ["C", 0.6667, 0.8333, 0.4339], ["C", 0.5, 1.0, 0.4339], ["C", 0.6667, 0.3333, 0.4339], ["C", 0.8333, 0.6667, 0.4339], ["C", 0.8333, 0.1667, 0.4339], ["Si", 1.0, 0.5, 0.3912], ["Si", 0.1667, 0.8333, 0.3912], ["Si", 0.0, 0.0, 0.3912], ["Si", 0.1667, 0.3333, 0.3912], ["Si", 0.3333, 0.6667, 0.3912], ["Si", 0.3333, 0.1667, 0.3912], ["Si", 0.5, 0.5, 0.3912], ["Si", 0.6667, 0.8333, 0.3912], ["Si", 0.5, 1.0, 0.3912], ["Si", 0.6667, 0.3333, 0.3912], ["Si", 0.8333, 0.6667, 0.3912], ["Si", 0.8333, 0.1667, 0.3912], ["C", 0.1667, 0.6667, 0.3769], ["C", 0.3333, 0.0, 0.3769], ["C", 0.1667, 0.1667, 0.3769], ["C", 0.3333, 0.5, 0.3769], ["C", 0.5, 0.8333, 0.3769], ["C", 0.5, 0.3333, 0.3769], ["C", 0.6667, 0.6667, 0.3769], ["C", 0.8333, 0.0, 0.3769], ["C", 0.6667, 0.1667, 0.3769], ["C", 0.8333, 0.5, 0.3769], ["C", 0.0, 0.8333, 0.3769], ["C", 0.0, 0.3333, 0.3769], ["H", 0.1667, 0.6667, 0.3528], ["H", 0.3333, 0.0, 0.3528], ["H", 0.1667, 0.1667, 0.3528], ["H", 0.3333, 0.5, 0.3528], ["H", 0.5, 0.8333, 0.3528], ["H", 0.5, 0.3333, 0.3528], ["H", 0.6667, 0.6667, 0.3528], ["H", 0.8333, 0.0, 0.3528], ["H", 0.6667, 0.1667, 0.3528], ["H", 0.8333, 0.5, 0.3528], ["H", 0.0, 0.8333, 0.3528], ["H", 0.0, 0.3333, 0.3528], ["Si", 0.9933, 0.4953, 0.0003], ["Si", 0.1634, 0.8295, 0.9993], ["Si", 0.9998, 0.0005, 0.9996], ["Si", 0.1651, 0.3276, 0.999], ["Si", 0.3297, 0.6657, 0.9995], ["Si", 0.3303, 0.1622, 0.9998], ["Si", 0.4993, 0.503, 0.9981], ["Si", 0.668, 0.8341, 0.9999], ["Si", 0.504, 0.0027, 0.9998], ["Si", 0.6621, 0.3337, 0.0015], ["Si", 0.8291, 0.6638, 0.0001], ["Si", 0.8327, 0.169, 0.0016], ["C", 0.162, 0.6635, 0.0138], ["C", 0.3324, 0.9964, 0.0134], ["C", 0.1651, 0.1635, 0.0144], ["C", 0.3312, 0.4985, 0.0129], ["C", 0.5002, 0.8326, 0.0134], ["C", 0.4951, 0.3334, 0.0134], ["C", 0.6654, 0.667, 0.0139], ["C", 0.8334, 0.0011, 0.0138], ["C", 0.6668, 0.1687, 0.0151], ["C", 0.8304, 0.4996, 0.0149], ["C", 0.9978, 0.8326, 0.0131], ["C", 0.0007, 0.333, 0.014], ["Si", 0.1656, 0.666, 0.0565], ["Si", 0.333, 0.9989, 0.0564], ["Si", 0.1663, 0.166, 0.0567], ["Si", 0.333, 0.4995, 0.0561], ["Si", 0.5001, 0.833, 0.0564], ["Si", 0.4986, 0.3336, 0.0564], ["Si", 0.666, 0.6664, 0.0566], ["Si", 0.8334, 0.0001, 0.0568], ["Si", 0.6666, 0.1669, 0.0572], ["Si", 0.833, 0.5002, 0.0571], ["Si", 0.9998, 0.8333, 0.0564], ["Si", 0.0005, 0.3336, 0.0568], ["C", 0.1667, 0.5, 0.0709], ["C", 0.3333, 0.8333, 0.0709], ["C", 0.1667, 1.0, 0.0709], ["C", 0.3333, 0.3333, 0.0709], ["C", 0.5, 0.6667, 0.0709], ["C", 0.5, 0.1667, 0.0709], ["C", 0.6667, 0.5, 0.0709], ["C", 0.8333, 0.8333, 0.0709], ["C", 0.6667, 1.0, 0.0709], ["C", 0.8333, 0.3333, 0.0709], ["C", 0.0, 0.6667, 0.0709], ["C", 0.0, 0.1667, 0.0709], ["Si", 0.1667, 0.5, 0.1136], ["Si", 0.3333, 0.8333, 0.1136], ["Si", 0.1667, 1.0, 0.1136], ["Si", 0.3333, 0.3333, 0.1136], ["Si", 0.5, 0.6667, 0.1136], ["Si", 0.5, 0.1667, 0.1136], ["Si", 0.6667, 0.5, 0.1136], ["Si", 0.8333, 0.8333, 0.1136], ["Si", 0.6667, 1.0, 0.1136], ["Si", 0.8333, 0.3333, 0.1136], ["Si", 0.0, 0.6667, 0.1136], ["Si", 0.0, 0.1667, 0.1136], ["C", 0.1667, 0.6667, 0.1279], ["C", 0.3333, 0.0, 0.1279], ["C", 0.1667, 0.1667, 0.1279], ["C", 0.3333, 0.5, 0.1279], ["C", 0.5, 0.8333, 0.1279], ["C", 0.5, 0.3333, 0.1279], ["C", 0.6667, 0.6667, 0.1279], ["C", 0.8333, 0.0, 0.1279], ["C", 0.6667, 0.1667, 0.1279], ["C", 0.8333, 0.5, 0.1279], ["C", 0.0, 0.8333, 0.1279], ["C", 0.0, 0.3333, 0.1279], ["Si", 0.1667, 0.6667, 0.1705], ["Si", 0.3333, 0.0, 0.1705], ["Si", 0.1667, 0.1667, 0.1705], ["Si", 0.3333, 0.5, 0.1705], ["Si", 0.5, 0.8333, 0.1705], ["Si", 0.5, 0.3333, 0.1705], ["Si", 0.6667, 0.6667, 0.1705], ["Si", 0.8333, 0.0, 0.1705], ["Si", 0.6667, 0.1667, 0.1705], ["Si", 0.8333, 0.5, 0.1705], ["Si", 0.0, 0.8333, 0.1705], ["Si", 0.0, 0.3333, 0.1705], ["C", 1.0, 0.5, 0.1845], ["C", 0.1667, 0.8333, 0.1845], ["C", 0.0, 0.0, 0.1845], ["C", 0.1667, 0.3333, 0.1845], ["C", 0.3333, 0.6667, 0.1845], ["C", 0.3333, 0.1667, 0.1845], ["C", 0.5, 0.5, 0.1845], ["C", 0.6667, 0.8333, 0.1845], ["C", 0.5, 1.0, 0.1845], ["C", 0.6667, 0.3333, 0.1845], ["C", 0.8333, 0.6667, 0.1845], ["C", 0.8333, 0.1667, 0.1845], ["Si", 1.0, 0.5, 0.2273], ["Si", 0.1667, 0.8333, 0.2273], ["Si", 0.0, 0.0, 0.2273], ["Si", 0.1667, 0.3333, 0.2273], ["Si", 0.3333, 0.6667, 0.2273], ["Si", 0.3333, 0.1667, 0.2273], ["Si", 0.5, 0.5, 0.2273], ["Si", 0.6667, 0.8333, 0.2273], ["Si", 0.5, 1.0, 0.2273], ["Si", 0.6667, 0.3333, 0.2273], ["Si", 0.8333, 0.6667, 0.2273], ["Si", 0.8333, 0.1667, 0.2273], ["C", 0.1667, 0.6667, 0.2415], ["C", 0.3333, 0.0, 0.2415], ["C", 0.1667, 0.1667, 0.2415], ["C", 0.3333, 0.5, 0.2415], ["C", 0.5, 0.8333, 0.2415], ["C", 0.5, 0.3333, 0.2415], ["C", 0.6667, 0.6667, 0.2415], ["C", 0.8333, 0.0, 0.2415], ["C", 0.6667, 0.1667, 0.2415], ["C", 0.8333, 0.5, 0.2415], ["C", 0.0, 0.8333, 0.2415], ["C", 0.0, 0.3333, 0.2415], ["H", 0.1667, 0.6667, 0.2657], ["H", 0.3333, 0.0, 0.2657], ["H", 0.1667, 0.1667, 0.2657], ["H", 0.3333, 0.5, 0.2657], ["H", 0.5, 0.8333, 0.2657], ["H", 0.5, 0.3333, 0.2657], ["H", 0.6667, 0.6667, 0.2657], ["H", 0.8333, 0.0, 0.2657], ["H", 0.6667, 0.1667, 0.2657], ["H", 0.8333, 0.5, 0.2657], ["H", 0.0, 0.8333, 0.2657], ["H", 0.0, 0.3333, 0.2657], ["O", 0.82, 0.3784, 0.7479], ["O", 0.5911, 0.2328, 0.9061], ["Hf", 0.668, 0.6715, 0.9315], ["O", 0.6185, 0.527, 0.898], ["Hf", 0.4925, 0.3236, 0.8858], ["O", 0.3145, 0.1438, 0.9632], ["O", 0.191, 0.4846, 0.7131], ["O", 0.0727, 0.4793, 0.8214], ["O", 0.5057, 0.513, 0.6549], ["O", 0.6594, 0.3354, 0.9649], ["O", 0.0495, 0.9383, 0.8505], ["O", 0.2478, 0.1673, 0.7539], ["O", 0.9992, 0.1565, 0.8341], ["O", 0.0102, 0.0064, 0.6554], ["O", 0.6605, 0.4985, 0.717], ["La", 0.2038, 0.0524, 0.6921], ["Hf", 0.3634, 0.6525, 0.7421], ["O", 0.1603, 0.3079, 0.9624], ["O", 0.4827, 0.6832, 0.9132], ["La", 0.7152, 0.2548, 0.6972], ["O", 0.8258, 0.6622, 0.655], ["La", 0.2623, 0.481, 0.9258], ["Hf", 0.4739, 0.3415, 0.7381], ["O", 0.0972, 0.7011, 0.8529], ["N", 0.1592, 0.4123, 0.8734], ["O", 0.1018, 0.3049, 0.7823], ["O", 0.8227, 0.6581, 0.9626], ["O", 0.3293, 0.6623, 0.6565], ["O", 0.5056, 0.9996, 0.6562], ["Hf", 0.489, 0.2628, 0.815], ["La", 0.4372, 0.9671, 0.7628], ["O", 0.8275, 0.8395, 0.7075], ["Hf", 0.1419, 0.6685, 0.6878], ["Hf", 0.9945, 0.6503, 0.9341], ["Hf", 0.1233, 0.6811, 0.8058], ["O", 0.3869, 0.5698, 0.8276], ["O", 0.5804, 0.4299, 0.843], ["O", 0.7534, 0.1243, 0.9083], ["O", 0.1498, 0.8146, 0.9616], ["O", 0.8799, 0.4572, 0.9075], ["O", 0.7728, 0.7248, 0.762], ["O", 0.4847, 0.1677, 0.726], ["La", 0.8231, 0.6279, 0.861], ["O", 0.4126, 0.8989, 0.8729], ["O", 0.1509, 0.6423, 0.9095], ["Hf", 0.3224, 0.4744, 0.6787], ["O", 0.0245, 0.139, 0.7129], ["N", 0.8082, 0.3229, 0.8511], ["O", 0.2249, 0.9741, 0.9038], ["Hf", 0.8956, 0.9899, 0.8637], ["O", 0.2432, 0.911, 0.8108], ["Hf", 0.1982, 0.3811, 0.8299], ["La", 0.079, 0.0465, 0.7975], ["O", 0.3323, 0.1653, 0.6546], ["O", 0.967, 0.4807, 0.9631], ["O", 0.8326, 0.1731, 0.9637], ["La", 0.5231, 0.7554, 0.8647], ["N", 0.3349, 0.7992, 0.713], ["O", 0.1668, 0.8272, 0.6581], ["O", 0.3789, 0.4731, 0.7557], ["O", 0.6688, 0.3351, 0.6558], ["O", 0.7111, 0.0049, 0.8516], ["Hf", 0.1649, 0.2978, 0.7408], ["O", 0.8364, 0.1681, 0.6562], ["N", 0.5438, 0.8016, 0.7655], ["O", 0.3214, 0.67, 0.9631], ["O", 0.5126, 0.5264, 0.9611], ["O", 0.2482, 0.6982, 0.7722], ["O", 0.692, 0.844, 0.962], ["Hf", 0.7653, 0.2916, 0.9357], ["O", 0.0046, 0.0888, 0.9045], ["O", 0.8658, 0.0373, 0.7761], ["N", 0.6873, 0.0053, 0.7114], ["Hf", 0.5138, 0.8595, 0.6846], ["O", 0.3278, 0.3242, 0.7054], ["La", 0.5828, 0.6209, 0.7962], ["Hf", 0.6512, 0.1401, 0.8688], ["O", 0.5753, 0.143, 0.7989], ["O", 0.4418, 0.1463, 0.8556], ["Hf", 0.2405, 0.9271, 0.8591], ["Hf", 0.1799, 0.1007, 0.9295], ["La", 0.3702, 0.8637, 0.9288], ["O", 0.016, 0.5119, 0.6573], ["O", 0.5231, 0.0147, 0.9634], ["Hf", 0.8362, 0.0206, 0.9342], ["O", 0.7496, 0.7792, 0.8419], ["O", 0.9372, 0.6327, 0.7901], ["O", 0.3156, 0.2818, 0.9068], ["O", 0.7492, 0.8626, 0.9026], ["Hf", 0.8439, 0.5738, 0.7477], ["Hf", 0.8589, 0.0229, 0.6821], ["Hf", 0.7437, 0.8932, 0.7464], ["O", 0.0015, 0.6655, 0.7176], ["Hf", 0.6883, 0.6644, 0.6834], ["O", 0.9975, 0.0072, 0.9614], ["Hf", 0.0227, 0.4826, 0.87], ["La", 0.8503, 0.244, 0.7997], ["N", 0.6765, 0.8352, 0.6584], ["O", 0.4967, 0.6579, 0.7039], ["O", 0.5739, 0.4011, 0.779], ["O", 0.1694, 0.3325, 0.6535], ["O", 0.2938, 0.2487, 0.8187], ["O", 0.8951, 0.7241, 0.9077]]}, "definitions": "The barrier for holes is the channel's valence edge less the insulator's, and that for electrons is the insulator's conduction edge less the channel's. By our own rule, the glass's valence edge passes over one filled level for every 20 anions, which in oxides usually puts it 0.2 to 0.7 eV under the highest, and with nitrogen can put it further. Its conduction edge passes over up to as many empty levels that are spread over fewer than ten atoms.", "run_times": ["r²SCAN and HSE06 on the channel's crystal (8 atoms): 8 s on 16 vCPUs (Intel Xeon).", "melt, quench and vibrations of the glass with PET-MAD, 6 runs (94 atoms): 1,290 to 2,328 s each on 4 vCPUs (AMD EPYC, Intel Xeon).", "r²SCAN relaxation of the glass in the DFT code, 6 runs (94 atoms): 141 to 1,200 s each on 16 vCPUs (AMD EPYC, Intel Xeon).", "levels of the glass in the DFT code, once with HSE06 and twice with dielectric-dependent PBE0, 6 runs (94 atoms): 397 to 1,052 s each on 16 vCPUs (AMD EPYC, Intel Xeon).", "melt and quench of the insulator on the channel with PET-MAD, 10 runs (271 atoms): 1,220 to 4,034 s each on 16 vCPUs (AMD EPYC).", "r²SCAN relaxation of the stack in the DFT code, 10 runs (367 atoms): 271 to 783 s each on 16 vCPUs (AMD EPYC, Intel Xeon)."]}